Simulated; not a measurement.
{"formula": "Ba2CuZn2P3", "space_group": "P6_3/mmc", "property": "lattice thermal conductivity", "of": {"temperature_K": 300}, "method": {"name": "the phonons' Boltzmann equation with three-phonon, four-phonon and isotope scattering, and wave-like tunnelling between branches, on forces from r²SCAN", "program": "The DFT code, phono3py 4.13 and FourPhonon 1.3, with our own scripts for the force constants", "known_error": "In our test of r²SCAN near 300 K on 44 crystals that are bonded in three dimensions, it lay typically 13% above single crystals' measured values and 50% above polycrystals', and one in ten was off by a factor of 2."}, "notes": ["The crystal is taken as perfectly ordered, and any mixing of its elements on one kind of site, as in a solid solution, would usually lower the conductivity, and greatly if their masses differ widely.", "The conductivity is a mean over directions, for the perfect lattice as it is at 0 K, whether or not that survives to this temperature.", "The force constants were fitted to the forces in 54 randomly displaced supercells, without the long-range forces of Born charges, for which the crystal's gap in r²SCAN is too narrow.", "The strongest bonds set the cubic forces' share, which says little of a loosely held atom.", "The carriers' medians are weighted by the heat that each mode carries, and that of the free path needn't be the product of the other two. These medians follow whichever modes still carry the heat, so more scattering can raise them.", "Branches are counted from the lowest at each wavevector.", "The phonons' mesh has 507 wavevectors, and a listed mode's share of the heat is that of all its equivalent wavevectors together. The modes nearest Γ also stand for the longer waves that the mesh misses, so their shares, and those of the lowest frequencies, depend on the mesh.", "Tunnelling between branches is in the conductivity, and is left out of the shares of the heat and of the medians.", "An element's sites are numbered in the order in which the structure lists them.", "Wavevectors q are in the reciprocal axes of the conventional cell."], "caution": "The crystal's structure or ground state is in some doubt; see the notes after the results.", "values": {"conductivity_W_per_m_K": 4.0, "conductivity_by_axis_W_per_m_K": {"a": 4.3, "b": 4.3, "c": 3.3}, "isotopically_pure_conductivity_W_per_m_K": 4.0, "conductivity_in_100_nm_grains_W_per_m_K": 2.7, "conductivity_by_axis_within_one_100_nm_grain_W_per_m_K": {"a": 3.0, "b": 3.0, "c": 2.0}, "frequency_below_which_heat_is_carried_in_100_nm_grains_cm-1": {"50%": 67, "90%": 109}, "percent_of_heat_by_the_lowest_three_branches_in_100_nm_grains": 31, "lattice_thermal_diffusivity_mm2_per_s": 2.3, "isochoric_heat_capacity_MJ_per_m3_K": 1.73, "heat_carriers": {"median_free_path_nm": 40, "median_speed_km_per_s": 2.3, "median_lifetime_ps": 14, "percent_of_heat_capacity_that_carries_half_the_heat": 1.1}, "frequency_below_which_heat_is_carried_cm-1": {"50%": 55, "90%": 102}, "percent_of_heat_by_frequency_cm-1": {"0 to 20": 5, "20 to 40": 32, "40 to 60": 17, "60 to 80": 20, "80 to 100": 15, "100 to 120": 6, "over 120": 5}, "percent_of_heat_by_branch": {"1": 14, "2": 12, "3": 14, "4": 6, "5": 10, "6": 5, "7 to 48": 40}, "modes_that_carry_the_most_heat": [{"branch": 5, "at": "q = (1/13, 0, 1/3)", "equivalent_wavevectors": 12, "frequency_cm-1": 40, "speed_km_per_s": 4.5, "lifetime_ps": 27, "percent_of_heat": 6.3}, {"branch": 3, "at": "q = (1/13, 0, 0)", "equivalent_wavevectors": 6, "frequency_cm-1": 34, "speed_km_per_s": 4.5, "lifetime_ps": 31, "percent_of_heat": 4.6}, {"branch": 3, "at": "q = (0, 0, 1/3)", "equivalent_wavevectors": 2, "frequency_cm-1": 23, "speed_km_per_s": 4.8, "lifetime_ps": 110, "percent_of_heat": 4.2}, {"branch": 1, "at": "q = (1/13, 0, 1/3)", "equivalent_wavevectors": 12, "frequency_cm-1": 23, "speed_km_per_s": 2.6, "lifetime_ps": 40, "percent_of_heat": 3.2}, {"branch": 2, "at": "q = (1/13, 0, 1/3)", "equivalent_wavevectors": 12, "frequency_cm-1": 24, "speed_km_per_s": 2.7, "lifetime_ps": 31, "percent_of_heat": 2.6}, {"branch": 1, "at": "q = (1/13, 0, 0)", "equivalent_wavevectors": 6, "frequency_cm-1": 19, "speed_km_per_s": 2.6, "lifetime_ps": 48, "percent_of_heat": 2.5}, {"branch": 2, "at": "q = (1/13, 0, 0)", "equivalent_wavevectors": 6, "frequency_cm-1": 20, "speed_km_per_s": 2.7, "lifetime_ps": 40, "percent_of_heat": 2.2}, {"branch": 8, "at": "q = (1/13, 0, 1/3)", "equivalent_wavevectors": 12, "frequency_cm-1": 54, "speed_km_per_s": 3.4, "lifetime_ps": 20, "percent_of_heat": 1.8}], "heat_capacity_weighted_anharmonic_linewidth_percent_of_frequency": 2.4, "cubic_forces_at_classical_thermal_displacements_percent_of_harmonic": 24, "four_phonon_percent_of_heat_carrying_phonons_scattering": 8, "tunnelling_percent_of_conductivity": 3}, "structure": {"cell": {"a": 4.163, "c": 24.064}, "sites": [["Ba", "4e", 0, 0, 0.1541], ["Cu", "2c", "1/3", "2/3", 0.25], ["Zn", "4f", "1/3", "2/3", 0.5383], ["P", "2d", "1/3", "2/3", 0.75], ["P", "4f", "1/3", "2/3", 0.0654]], "relaxed_in": "r²SCAN", "starting_structure": "a calculated one, made by putting other elements into a structure from the Materials Project or the Crystallography Open Database and relaxing it with the learned potential PET-OMat"}, "ground_state": {"method": "r²SCAN", "program": "dft", "energy_above_hull_meV_per_atom": 27, "magnetic_order": "none"}, "notes_on_the_results": {"notes": ["The conductivity would be 9% higher without four-phonon scattering, and 1% lower in the relaxation-time approximation.", "Our own correction for the longest sound waves, which phono3py's mesh samples poorly, gives 11% of the conductivity.", "The grains' walls are taken to scatter every phonon. The conductivity in grains includes 0.14 W/(m K) of tunnelling, which was calculated again with the walls' scattering added to the modes' widths. The values by axis within one grain include tunnelling.", "Tunnelling isn't calculated again for the mean values without four-phonon scattering and with one isotope of each element, but is held at 0.14 W/(m K).", "By the fitted force constants, the lowest optical mode at Γ is 32 cm⁻¹, moving the atoms mostly perpendicular to c, with 57% of its kinetic energy on Ba, 16% on Cu, 15% on P and 12% on Zn; and the lowest mode of the waves that double the cell, at A, is 18 cm⁻¹, moving the atoms mostly perpendicular to c, with 50% of its kinetic energy on Ba, 23% on Zn, 16% on P (11% on P2) and 12% on Cu. Under 40 cm⁻¹ the fit can be off by tens of cm⁻¹, and can hide a weak instability. A mode can be low because its atoms are heavy, so these shares needn't show which atom is held most loosely.", "A separate calculation of its harmonic spectrum, by frozen waves, found no imaginary mode at its own wavevectors.", "The remaining notes are on the crystal's structure and ground state.", "In r²SCAN, a gap as narrow as this crystal's is often half the real one, or less."]}, "run_times": {"this_property": ["Drawing of randomly displaced supercells: 1 s on 4 vCPUs (AMD EPYC).", "r²SCAN single point, 58 runs: from 16 s (48 atoms, 16 k-points) to 2.2 min (80 atoms, 36 k-points) on 16 vCPUs (AMD EPYC), summing to 33 min.", "phono3py and FourPhonon, phonon Boltzmann transport with three-phonon scattering and randomly sampled four-phonon processes, after a fit of force constants to given forces (16 atoms, 507 three-phonon q-points): 2.4 min on 16 vCPUs (Intel Xeon).", "Together these used 9.6 vCPU-hours."]}}